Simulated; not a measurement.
{"property": "capture of carriers at a defect's level", "host": "monoclinic HfO₂", "formula": "HfO2", "space_group": "P2_1/c", "defect": "Ca on a site of Hf next to N on a site of O", "symbol": "Ca_Hf–N_O", "level": "(+2/+1)", "lies_on": "site 2 of O's 2 kinds (3 Hf at a mean 2.08 Å in the crystal)", "method": "Every value is calculated by DFT, and not measured, in our plane-wave PAW DFT code. Each is under its method's name: the screened hybrid HSE06; DD-r²SCAN, which is r²SCAN with a share of 1/ε∞ = 0.22 of unscreened exact exchange; the middle-range hybrid HISS; or plain r²SCAN, whose gap is too narrow. The cell has 144 sites, on r²SCAN's lattice, with one mean-value k-point and smooth cutoffs centred on 510 eV (HSE06 and HISS) and 540 eV (DD-r²SCAN and r²SCAN). Each charge's start came from a search of many sites, shapes and spins in r²SCAN and HSE06, on an earlier build. HSE06 relaxed those starts. To find two states that a downhill path joins, one charge's structure is then given the other charge and relaxed. Each method relaxed both states at those spins, and followed each along the line through the minima, with closed shells kept unpolarised. Lower electronic states were searched for at both minima's structures, and not at the other points. The points take a looser SCF tolerance than the default, which moved a test's energy by under 0.2 meV. Where the carrier leaves its orbital on the defect, the difference of the two curves is extended as a straight line. Levels have Kumagai and Oba's correction (Phys. Rev. B 89, 195205), and count from that method's own band edges. The ions beyond the cell are added, as a second vibration that a point charge displaces, to the relaxation energies, Huang–Rhys factors, light, barriers and cross-sections. Cross-sections follow Alkauskas, Yan and Van de Walle (Phys. Rev. B 90, 075202), on each method's anharmonic curves. All take HSE06's electron–phonon coupling with the bands within 26 meV of the edge, uncorrected for the cell's charge, and a point charge's Sommerfeld factor at HSE06's harmonic mean mass. That analysis is by our own code. There is no spin–orbit coupling, dispersion term, vibrational entropy or narrowing of the gap by vibrations.", "lab_check": {"result": "This kind missed most of the marks that were set before it was compared with measurements. Only its levels passed. The figures are HSE06's, mostly for Si, Ge and GaN, and no gate oxide or silicon nitride was checked.", "levels": "Passed in HSE06 and DD-r²SCAN, and missed in the other two. 55 of 57 were found, and missed by 0.13 eV on average (10% of the gap), and by up to 0.67. DD-r²SCAN's missed by 0.13, HISS's by 0.18 and r²SCAN's by 0.28. Differences within a host missed by 0.14 eV, which is 90% of their mean size, though those over 0.2 eV had the right sign in 93% of pairs. The only three in oxides (Ga₂O₃ and ZnO) were all about 0.4 eV too shallow (34 to 71% of their depth). HSE06's gaps of GaN and AlN are 8% too narrow, and the other hybrids' 5 to 16% too wide. Oxides' gaps may be further off.", "relaxation_energies": "Missed. 20 were too large by 0.17 eV on average (53% of the measured mean), as an offset and not a factor, and the other hybrids' were larger still. In GaN about 0.07 eV of that comes from how the measured ones are defined. Changes within a host were good to 28%, and those over 0.1 eV had the right sign in 96% of pairs. Ten phonon energies were 37% too low, largely as they leave out the ions beyond the cell.", "light": "Missed. All 16 energies were too low, by 0.45 eV on average (17%; DD-r²SCAN's missed by 12% and HISS's by 11%) and by up to 1.3 in ZnO, though changes over 0.2 eV within a host all had the right sign. Ten widths in GaN were within 11% on average, but their order was unreliable.", "cross_sections": "Missed badly. 30 of 44 got a value. The 16 that release under three times their relaxation energy were off by a median factor of 10, and by up to 10⁵. The other 14 were off by a median factor of about 6,000, and by up to 10¹⁰ or more, nearly all too low, as were all 7 at attractive centres.", "barriers": "Missed. The cross-sections' own had a value for only 11, which missed by 0.02 eV on average, or as much as their size. Of the 16 classical barriers on the curves, 8 were under 0.1 eV, and the rest were 0.12 to 2.3 eV. So a high barrier or a small cross-section here doesn't show that the real capture is slow."}, "known_error": "A random sample, of 69 levels of 25 defects, was repeated in HSE06 in a cell about twice as large, at one k-point. In gaps over 2 eV the levels moved by 0.3% of the gap on average, the relaxation energies by 1.5% of their mean and the barriers by 5% of theirs. In narrower gaps those were 1.3%, 7% and 27%, the last mostly in a few cases. Cross-sections typically moved under twofold, but at worst by over 10⁵ (in Ge). By the later, fuller set of those repeats, about one in nine distances between the minima, and one in seven Huang–Rhys factors, moved by 10% or more. Searching 26 crossings in all coordinates changed their barriers by about 20% of their mean, and lowered 5 by over 0.1 eV. In a small cell, VASP's HSE06 repeated 172 sums of the two relaxation energies to 0.3% of their mean in the wider gaps, and to 0.5% in the narrower. In one more it ended in another electronic state, and was 55% higher. A barrier that rests on an extended curve is rough. Searching 61 defects again, with three times the random moves, found a lower state at 7 of their 183 stable charges (4%).", "definitions": "Q is the mass-weighted distance along the straight line from the higher charge's minimum (x = 0) to the lower's (x = 1). A charge's relaxation energy is its energy at the other's structure above its own minimum. Its phonon energy is from the cell's curvature along Q about that minimum, and its Huang–Rhys factor counts the phonons in its relaxation. A barrier on the curves is the least classical energy at which the two states meet, with the carrier at its band's edge. Tunnelling or a crossing off the line can make a real activation energy far lower, and a repulsive centre's field adds to it. Marcus's is (released − λ)²/4λ, for the mean relaxation energy λ, where the two are within twofold. A capture is inverted if it releases more than the final charge's relaxation energy. Light's energies are vertical ones, between the level and that band's edge. They're given where they lie in the gap and both charges keep the carrier on the defect, and don't show that it glows. A width is at half height, for a Gaussian. It takes one vibration along the line for all those in the cell, and so is narrower than they would give wherever soft and stiff ones both take part. A cross-section is for direct capture by many phonons alone, into one final structure, and is the coefficient over √(3kT/m), with the density-of-states mass. It leaves out capture through excited or hydrogen-like states, other vibrations, Auger capture and light, so a real one can be far larger. The carrier is taken to be in its band, though many oxides trap holes by themselves. A host's atom between the sites, with an empty site beside it, has sometimes just swung aside by about 1 Å, with its bonds whole. A small v is a vacancy.", "notes_with_values_in_HSE06_unless_they_name_another_method": ["In this host HSE06 traps a hole with no defect, about 0.11 eV from its band's edge. So a defect binds one only by as much as its level is deeper than that.", "Some of these results are doubtful; see the notes after them."], "band_gap_eV": {"HSE06": 5.72, "DD-r²SCAN": 6.58, "HISS": 6.58, "r²SCAN": 4.59}, "level_above_valence_band_eV": {"HSE06": 3.95, "DD-r²SCAN": 4.36, "HISS": 4.56, "r²SCAN": 3.13}, "distance_between_the_minima_u½Å": {"HSE06": 3.64, "DD-r²SCAN": 3.62, "HISS": 3.65, "r²SCAN": 3.58}, "longest_move_of_an_atom_Å": {"HSE06": 0.26, "DD-r²SCAN": 0.27, "HISS": 0.27, "r²SCAN": 0.26}, "part_of_each_relaxation_energy_from_ions_beyond_the_cell_eV": 0.28, "states": [{"charge": 2, "net_spin_μB": 1, "structure_in_HSE06": "One N lies between the sites, with 2 O at 1.34 to 1.35 Å, 2 Hf at 2.38 to 2.60 Å and 1 Ca at 2.49 Å. A 3-fold site of O is empty, 2.16 Å from the Ca and 2.98 Å from the N. Those two atoms are 2.49 Å apart.", "relaxation_energy_eV": {"HSE06": 1.38, "DD-r²SCAN": 1.42, "HISS": 1.47, "r²SCAN": 1.3}, "phonon_energy_meV": {"HSE06": 26, "DD-r²SCAN": 27, "HISS": 27, "r²SCAN": 26}, "Huang_Rhys_factor": {"HSE06": 45.0, "DD-r²SCAN": 46.0, "HISS": 47.0, "r²SCAN": 43.0}}, {"charge": 1, "net_spin_μB": 2, "structure_in_HSE06": "One Ca lies 0.32 Å from a 7-fold site of Hf, with 6 O at 2.12 to 2.44 Å and 1 N at 2.53 Å. One N lies between the sites, with 2 O at 1.34 to 1.35 Å, 2 Hf at 2.35 to 2.60 Å and 1 Ca at 2.53 Å. A 3-fold site of O is empty, 1.97 Å from the Ca and 3.05 Å from the N. Those two atoms are 2.53 Å apart.", "relaxation_energy_eV": {"HSE06": 1.39, "DD-r²SCAN": 1.45, "HISS": 1.5, "r²SCAN": 1.28}, "phonon_energy_meV": {"HSE06": 28, "DD-r²SCAN": 29, "HISS": 29, "r²SCAN": 27}, "Huang_Rhys_factor": {"HSE06": 43.0, "DD-r²SCAN": 44.0, "HISS": 45.0, "r²SCAN": 40.0}}], "electron_capture": {"reaction": "Ca_Hf–N_O(+2) + e⁻ → Ca_Hf–N_O(+1)", "centre": "attractive", "energy_released_eV": {"HSE06": 1.77, "DD-r²SCAN": 2.22, "HISS": 2.01, "r²SCAN": 1.45}, "barrier_rests_on_an_extended_curve_in": "HSE06, DD-r²SCAN, HISS and r²SCAN", "barrier_on_the_curves_eV": {"HSE06": 0.03, "HISS": 0.05, "r²SCAN": 0.01}, "Marcus's_barrier_eV": {"HSE06": 0.03, "DD-r²SCAN": 0.11, "HISS": 0.05, "r²SCAN": 0.01}, "emitted_light_eV": {"HSE06": 0.38, "DD-r²SCAN": 0.78, "HISS": 0.51, "r²SCAN": 0.18}, "its_width_at_0_K_eV": {"DD-r²SCAN": 0.53}, "absorbed_light_that_frees_the_carrier_eV": {"HSE06": 3.15, "DD-r²SCAN": 3.64, "HISS": 3.48, "r²SCAN": 2.75}, "doubts_on_the_cross_section": "A value over 2.7e-14 cm² passes what s-wave scattering allows at 300 K, so it only shows that the capture is very fast.", "direct_multiphonon_cross_section_at_300_K_cm²": {"HSE06": 9.7e-14, "DD-r²SCAN": 9.5e-15, "HISS": 5.5e-14, "r²SCAN": 1.9e-13}, "its_range_among_the_hybrids_in_decades": 1.0, "in_HSE06": {"coupling_eV_per_u½Å": 0.017, "coupling_taken_at": "Ca_Hf–N_O(+1)", "Sommerfeld_factor_at_300_K": 21.0, "coefficient_at_300_K_cm³_per_s": 9e-07, "cross_section_cm²": {"150 K": 1.5e-13, "450 K": 7.3e-14}, "its_activation_energy_near_300_K_eV": -0.02}}, "hole_capture": {"reaction": "Ca_Hf–N_O(+1) + h⁺ → Ca_Hf–N_O(+2)", "centre": "repulsive", "energy_released_eV": {"HSE06": 3.95, "DD-r²SCAN": 4.36, "HISS": 4.56, "r²SCAN": 3.13}, "Marcus's_barrier_eV": {"HSE06": 1.19, "DD-r²SCAN": 1.49, "HISS": 1.6, "r²SCAN": 0.66}, "emitted_light_eV": {"HSE06": 2.57, "DD-r²SCAN": 2.94, "HISS": 3.09, "r²SCAN": 1.83}, "its_width_at_0_K_eV": {"HSE06": 0.53, "DD-r²SCAN": 0.54, "HISS": 0.55, "r²SCAN": 0.52}, "absorbed_light_that_frees_the_carrier_eV": {"HSE06": 5.34, "DD-r²SCAN": 5.8, "HISS": 6.06, "r²SCAN": 4.41}, "direct_multiphonon_cross_section_at_300_K_cm²": {"HSE06": "under 1e-24", "DD-r²SCAN": "under 1e-24", "HISS": "under 1e-24", "r²SCAN": "under 1e-24"}, "in_HSE06": {"coupling_eV_per_u½Å": 0.0079, "coupling_taken_at": "Ca_Hf–N_O(+2)", "Sommerfeld_factor_at_300_K": 0.0014}}, "agreement_between_methods": {"the_level_lies": {"in the gap's upper half": "HSE06, DD-r²SCAN, HISS and r²SCAN"}, "the_lower_barrier_on_the_curves_is": {"the electron's": "HSE06, DD-r²SCAN, HISS and r²SCAN"}, "the_electron's_capture_is": {"inverted": "HSE06, DD-r²SCAN, HISS and r²SCAN"}, "the_hole's_capture_is": {"inverted": "HSE06, DD-r²SCAN, HISS and r²SCAN"}, "range_of_λ_among_the_hybrids_as_percent_of_its_mean": 7}, "atoms_in_HSE06": {"orbital_that_takes_the_carrier": "By Löwdin's projections at x = 0.5 and one k-point, which can make like atoms differ, it has 31% on Hf2 (mostly d), 30% on Hf1 (mostly d) and 12% on Ca1 (mostly s), and 3% on the half of the atoms that is furthest from the defect.", "bonds_and_near_distances_that_change_most_Å_from_+2_to_+1": ["Hf1–Hf2 3.75 → 3.48", "Ca1–Hf2 3.77 → 3.55", "Hf4–O5 2.370 → 2.191", "O11–Hf1 2.009 → 2.133", "O7–Ca1 2.314 → 2.435", "O6–Ca1 2.266 → 2.367", "O2–Hf3 2.395 → 2.303", "Hf2–O10 2.015 → 2.083"], "columns": "atom | place at x = 0, in Å from the defect's middle | move to x = 1, in Å | moments at x = 0 and 1, in μB | Bader charges likewise", "nearest_atoms": ["Ca1 | -1.05 -0.37 -0.43 | 0.17 -0.09 0.02 | 0.01 0.15 | 1.58 1.56", "N1 | 0.15 1.60 0.50 | -0.01 0.06 0.02 | 0.54 0.53 | 0.19 0.19", "O1 | 0.47 1.27 -0.75 | -0.02 0.05 0.02 | 0.17 0.17 | -0.84 -0.85", "O2 | 0.15 0.51 1.30 | 0.00 0.10 0.06 | 0.13 0.17 | -0.90 -0.89", "O3 | -1.64 -1.78 -1.88 | 0.01 -0.01 0.00 | 0.00 0.00 | -1.39 -1.40", "O4 | -2.03 -1.82 0.91 | 0.00 0.00 -0.01 | 0.00 0.01 | -1.40 -1.40", "O5 | 2.93 -1.71 0.74 | 0.24 -0.04 0.10 | 0.00 0.05 | -1.42 -1.44", "O6 | -1.95 0.95 -2.04 | 0.02 -0.02 0.02 | 0.00 0.01 | -1.41 -1.41", "Hf1 | 2.19 -2.93 -0.88 | -0.06 0.11 0.09 | 0.00 0.30 | 2.73 2.44", "O7 | -2.46 1.02 0.76 | 0.02 -0.02 -0.01 | 0.02 0.02 | -1.40 -1.40", "Hf2 | 1.83 -0.57 2.00 | -0.01 -0.07 -0.11 | 0.02 0.29 | 2.72 2.48", "Hf3 | -1.35 2.10 2.29 | 0.00 0.00 0.00 | 0.02 0.02 | 2.77 2.76", "O8 | 1.21 -1.90 -2.41 | 0.04 -0.08 -0.11 | 0.00 0.02 | -1.39 -1.39", "O9 | 0.96 4.00 -0.08 | 0.01 0.01 -0.01 | 0.02 0.02 | -1.34 -1.34", "O10 | 2.33 0.88 3.30 | -0.02 -0.03 -0.05 | 0.00 0.01 | -1.39 -1.40", "O11 | 3.16 -4.29 -2.00 | -0.02 0.02 0.02 | 0.00 0.02 | -1.38 -1.40", "Hf4 | 3.88 -3.24 2.28 | 0.01 0.01 0.01 | 0.00 0.01 | 2.77 2.77"]}, "curves_in_HSE06": {"columns": "x | Q in u½Å | the cell's energy in eV above its own minimum, of Ca_Hf–N_O(+2) | of Ca_Hf–N_O(+1). Brackets mark a point that the curve leaves out, as one charge's electrons are changing their state there or before it, and a dash one that wasn't obtained.", "points": ["-1.51 | -5.49 | 2.609 | –", "-1.12 | -4.06 | 1.407 | –", "-0.74 | -2.68 | 0.604 | –", "-0.36 | -1.30 | 0.141 | (1.698)", "0.00 | 0.00 | 0.000 | 1.102", "0.25 | 0.91 | 0.068 | 0.645", "0.50 | 1.82 | 0.273 | 0.294", "0.75 | 2.73 | 0.614 | 0.075", "1.00 | 3.64 | 1.093 | 0.000", "1.34 | 4.88 | 1.975 | 0.148", "1.69 | 6.14 | 3.128 | 0.608", "2.03 | 7.40 | 4.561 | 1.408", "2.39 | 8.70 | 6.326 | 2.607"]}, "host_crystal": {"primitive_cell_Å": ["5.1136 0.0000 -0.0068", "0.0000 5.1816 0.0000", "-0.8647 0.0000 5.2237"], "supercell_matrix": [[-1, 2, -1], [1, 2, 1], [2, -1, -1]], "nearest_image_Å": 12.4, "means_over_directions_in_r²SCAN": {"optical_permittivity": 4.55, "static_permittivity": 17.6, "mean_longitudinal_optical_phonon_meV": 83}, "masses_of_one_band_and_valley_in_HSE06": {"electron": {"density_of_states": 1.6, "harmonic_mean": 1.3}, "hole": {"density_of_states": 3.1, "harmonic_mean": 2.7}}}, "notes_on_the_results": {"notes_with_values_in_HSE06_unless_they_name_another_method": ["In Ca_Hf–N_O(+2), N has left its site.", "This Ca_Hf–N_O(+1) lies 2.20 eV above the lowest that was found at that charge, and so is metastable. The level between the two charges' lowest states is at 1.75 eV from the valence band's edge.", "In Ca_Hf–N_O(+1), N has left its site.", "At its own structure Ca_Hf–N_O(+1) has a lower electronic state than the one whose values are given: by 0.06 eV in r²SCAN (net spin 1.4 μB).", "At the other charge's structure Ca_Hf–N_O(+1) has a lower electronic state than the one whose values are given: by 1.70 eV in HSE06 (net spin 0 μB), 1.62 eV in DD-r²SCAN (net spin 0 μB), 1.70 eV in HISS (net spin 0 μB) and 1.68 eV in r²SCAN (net spin 0 μB)."]}, "run_times": ["HSE06 relaxation and search for lower electronic states in our DFT code, 4 runs (144 atoms): 36 to 64 s each on one H100.", "HSE06 in our DFT code: both charges' relaxations, the points of both curves, and the searches for lower electronic states (144 atoms): 267 s on one H100.", "HSE06 relaxation of the perfect supercell, and band edges in the primitive cell, in our DFT code (144 atoms): 19 s on one H200.", "HSE06 electron–phonon couplings with the band edges in our DFT code (144 atoms): 202 s on one H100.", "DD-r²SCAN in our DFT code: both charges' relaxations, the points of both curves, and the searches for lower electronic states (144 atoms): 349 s on one H100.", "DD-r²SCAN relaxation of the perfect supercell, and band edges in the primitive cell, in our DFT code (144 atoms): 17 s on one H200.", "HISS in our DFT code: both charges' relaxations, the points of both curves, and the searches for lower electronic states (144 atoms): 343 s on one H100.", "HISS relaxation of the perfect supercell, and band edges in the primitive cell, in our DFT code (144 atoms): 49 s on one H200.", "r²SCAN in our DFT code: both charges' relaxations, the points of both curves, and the searches for lower electronic states (144 atoms): 1,698 s on 32 vCPUs (AMD EPYC 9755).", "r²SCAN relaxation of the perfect supercell, and band edges in the primitive cell, in our DFT code (144 atoms): 20 s on 32 vCPUs (AMD EPYC)."]}